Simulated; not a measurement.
{"formula": "TlAgBe2F6", "space_group": "C2/c", "property": "band gap", "method": {"name": "HSE06, without phonons or spin–orbit coupling, but for the values that name the coupling", "program": "dft"}, "notes": ["HSE06's band edges were sought on its k-mesh, at points where the ground state's bands lie at or near their edges, and where its own levels pointed to a narrower gap. So a place that symmetry doesn't fix is usually taken from those bands, and is only rough.", "The change that spin–orbit coupling makes to the gap is from HSE06 made self-consistent with it.", "In our tests on five halides of Tl or Pb, HSE06's gap with the coupling was 0.4 to 1.0 eV narrower than the measured one.", "Coordinates of k are in the reciprocal axes of the conventional cell."], "structure": {"cell": {"a": 10.432, "b": 11.461, "c": 4.733, "beta": 93.05}, "sites": [["Tl", "4e", 0, 0.1206, 0.25], ["Ag", "4e", 0, 0.6898, 0.25], ["Be", "8f", 0.2137, 0.4262, 0.2456], ["F", "8f", 0.1282, 0.3258, 0.1457], ["F", "8f", 0.1438, 0.0993, 0.7619], ["F", "8f", 0.1791, 0.4609, 0.5586]], "relaxed_in": "r²SCAN", "starting_structure": "a calculated one from the Alexandria database"}, "values": {"band_gap_eV": 5.24, "gap_type": "indirect", "valence_top_at": "zone-boundary point k = (0, 1, 0.5)", "conduction_bottom_at": "near k = (0.5, 0, 0)", "least_direct_gap_eV": 5.39, "least_direct_gap_at": "near k = (0.03, 0.62, −0.36)", "band_gap_with_spin_orbit_eV": 5.12, "least_direct_gap_with_spin_orbit_eV": 5.21}, "ground_state": {"method": "r²SCAN", "program": "dft", "energy_above_hull_meV_per_atom": 24, "band_gap_eV": 4.07, "band_gap_with_spin_orbit_eV": 3.93, "magnetic_order": "none"}, "notes_on_the_results": {"on_the_method": {"known_error": "In our tests on ten ionic halides to which it gave 4 to 6 eV, HSE06 was 1.1 to 2.6 eV narrower than the measured band gap."}}, "run_times": {"this_property": ["HSE06 single point with band energies, 2 runs (20 atoms): 19 s (16 k-points, bands at 2 k-points) and 30 s (24 k-points, bands at 6 k-points) on 16 vCPUs (Intel Xeon).", "HSE06+SOC single point with band energies (20 atoms, 16 k-points, bands at 2 k-points): 2.4 min on 16 vCPUs (Intel Xeon).", "Together these used 51 vCPU-minutes."]}}